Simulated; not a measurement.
{"formula": "GaZrS", "space_group": "P4/nmm", "property": "electric field gradients and quadrupole couplings", "method": {"name": "r²SCAN", "program": "dft", "known_error": "In our tests on 74 crystals, 83 quadrupole couplings of various elements lay typically 10% from the measured ones, and within 25% four times in five, though small ones can be far off."}, "notes": ["The gradients are for atoms at rest. Vzz is the tensor's principal value of largest size. A coupling is the size of eQVzz/h, for the isotope's tabulated quadrupole moment Q (Stone, IAEA, INDC(NDS)-0833, 2021)."], "caution": "Some of these results are doubtful; see the notes after them.", "structure": {"origin_choice": 2, "cell": {"a": 3.588, "c": 8.347}, "sites": [["Ga", "2a", 0.75, 0.25, 0], ["Zr", "2c", 0.25, 0.25, 0.2841], ["S", "2c", 0.25, 0.25, 0.6194]], "relaxed_in": "r²SCAN", "starting_structure": "a calculated one from the Alexandria database"}, "values": {"sites": {"Ga": {"Vzz_1e21_V_per_m2": -10.3, "asymmetry": 0.0, "Vzz_axis": "along c", "isotope": "69Ga", "quadrupole_coupling_size_MHz": 42.5, "highest_NQR_line_MHz": 21.3}, "Zr": {"Vzz_1e21_V_per_m2": -0.72, "asymmetry": 0.0, "isotope": "91Zr", "quadrupole_coupling_size_MHz": 3.08, "highest_NQR_line_MHz": 0.923}, "S": {"Vzz_1e21_V_per_m2": -2.87, "asymmetry": 0.0, "isotope": "33S", "quadrupole_coupling_size_MHz": 4.81, "highest_NQR_line_MHz": 2.41}}}, "ground_state": {"method": "r²SCAN", "program": "dft", "energy_above_hull_meV_per_atom": 29, "magnetic_order": "none"}, "notes_on_the_results": {"notes": ["By Löwdin's projections, Ga's p orbital along the axis of Vzz holds 0.96 electrons, and the two across it 0.66 each on average. These counts move charge from anions to cations, so they compare only between sites with like neighbours, and to about 0.03 electron. In our tests such counts followed large changes of a gradient, but not always those of about 10%.", "At Zr and S, a coarser mesh of k-points may change the gradient by up to a quarter, or by 0.04 × 10²¹ V/m² where it is small."]}, "run_times": {"this_property": ["r²SCAN single point with electric field gradients (6 atoms, 3,584 k-points): 10 s on 16 vCPUs (AMD EPYC).", "r²SCAN single point with electric field gradients (6 atoms, 1,690 k-points): 15 s on 4 vCPUs (AMD EPYC).", "r²SCAN single point (6 atoms, 784 k-points): 12 s on 4 vCPUs (AMD EPYC).", "Together these used 4.5 vCPU-minutes."]}}